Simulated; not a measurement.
{"formula": "Ag3PO4", "space_group": "P-43n", "property": "core-level shift in X-ray photoemission", "of": {"line": "O 1s", "reference": "IrO₂, in space group 136"}, "method": {"name": "r²SCAN without spin–orbit coupling, with a core electron taken out of one atom in a supercell of 32 atoms, and the valence electrons relaxed (ΔSCF). Our own script subtracts the reference crystal's result", "program": "VASP 6.6.1, with our DFT code and pydefect 0.10.1 for a charged supercell's images", "known_error": "In our tests on 16 lines of oxides with a gap, 11 shifts were 0.4 to 1.5 eV above the measured ones, by 1.1 on average, and the others, which were Ti's and those of the narrow-gap Bi₂O₂Se, were up to 0.8 below them."}, "notes": ["The hole leaves the supercell charged. The screening part includes a correction of +0.67 eV for its periodic images, with the electrons' permittivity of 4.1 that our DFT code gives in r²SCAN.", "Counted from the valence band's top, as the known error's measurements of such crystals are too, a shift tells as much of that top as of the atom's charge. Counted from the Fermi level, as most spectra are, the line would lie higher by up to that top's real distance from the conduction band. The top is r²SCAN's, whose error differs between kinds of state, so a small shift between two crystals with unlike tops may be the functional's.", "A positive shift is a higher binding energy than the reference's. The initial-state part is from the level's depth in the ground state, and the screening part is positive where the hole is screened less well than in the reference. Satellites, vibrations and surfaces are left out.", "The level's depth is from the crystal's own cell, and the screening part from two runs of the supercell with the same settings, with the hole and without. There the hole's atom is a species of its own, and the others may have softer PAW files.", "The reference was calculated at its measured structure.", "The remaining notes are on the crystal's structure and ground state.", "A real form can lie above another if it is made at high pressure or temperature. DFT can also misrank two forms, as r²SCAN puts rutile above anatase, and hcp Co above bcc.", "r²SCAN puts Cu's and Ag's filled d levels too high, so such a compound's gap is typically 0.8 to 1.5 eV too narrow, and can close."], "caution": "The crystal's structure or ground state is in some doubt; see the notes after the results.", "structure": {"cell": {"a": 6.019}, "sites": [["Ag", "6c", 0.25, 0.5, 0], ["P", "2a", 0, 0, 0], ["O", "8e", 0.1488, 0.1488, 0.1488]], "relaxed_in": "r²SCAN", "starting_structure": "a measured one from the Crystallography Open Database"}, "values": {"binding_energy_from_the_valence_band_top_eV": 530.11, "binding_energy_shift_eV": 0.11, "initial_state_part_eV": -1.7, "screening_part_eV": 1.81, "counted_from": "the valence band's top", "reference_counted_from": "the Fermi level"}, "ground_state": {"method": "r²SCAN", "program": "our DFT code", "energy_above_hull_meV_per_atom": 12, "magnetic_order": "none"}, "notes_on_the_results": {"notes": ["The remaining notes are on the crystal's structure and ground state.", "The crystal lies 12 meV per atom above another structure of this formula, one built by analogy with a form of Ag₃VO₄, in space group C2/c."]}, "run_times": {"this_property": ["Our DFT code, r²SCAN DFPT permittivity and Born charges with their ground state (16 atoms, 128 k-points, 128-point k-mesh for the field's response in a reduced basis): 66 s on 16 vCPUs (AMD EPYC).", "pydefect, image-charge correction: 2 s on 4 vCPUs (AMD EPYC).", "Its runs, timed or not, include those on its reference."]}}